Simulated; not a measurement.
{"formula": "MgCdSn2As4", "space_group": "I-4", "property": "point defect", "of": {"defect": "Sn vacancy", "site": ["Sn", "2d", 0, 0.5, 0.75]}, "method": {"name": "r²SCAN+rVV10 supercell at one k-point, searched from several starting structures in PBEsol, corrected for its size, and set against HSE06's band edges", "program": "VASP 6.6.1, with our DFT code for the band edges and the permittivity, and pydefect 0.10.1 for the correction", "known_error": "This sort of defect wasn't checked systematically, but donors' levels deeper than 0.1 eV were 0.4 eV from measured ones on average, and anion vacancies' 0.6 eV; formation energies were 0.5 eV off for Schottky and Frenkel pairs, nearly all in halides, and a like calculation of neutral oxygen vacancies was 0.8 eV off."}, "notes": ["Charges from +2 to −4 were calculated, in a supercell of 48 atoms whose images lie 11.3 Å apart. There, at one mean-value k-point, away from Γ, VASP relaxed 43 defect structures with PBEsol, and then, with r²SCAN+rVV10, the best at each charge that the defect held. A relaxation stops, often at its first step in the second functional, once it is predicted to gain under 4 meV more in the first or 8 meV in the second, and that gain is counted. One that runs out of steps may have up to 50 meV left. The size correction (after Kumagai and Oba) uses a static permittivity of 13.8 to 14.3 by axis. Of two sites it is on the one that is lowest at a charge of −4, by 0.13 eV in PBEsol. Its other charges were started only there, and on another site its levels may differ."], "caution": "Some of these results are doubtful; see the notes after them.", "structure": {"cell": {"a": 6.094, "c": 11.909}, "sites": [["Mg", "2a", 0, 0, 0], ["Cd", "2c", 0, 0.5, 0.25], ["Sn", "2b", 0, 0, 0.5], ["Sn", "2d", 0, 0.5, 0.75], ["As", "8g", 0.2469, 0.2521, 0.8765]], "relaxed_in": "r²SCAN+rVV10", "starting_structure": "a calculated one from the Open Quantum Materials Database"}, "values": {"host_band_gap_eV": 0.84, "stable_charges": [2, 0], "transition_levels": [{"charges": "+2/0", "above_valence_band_eV": 0.1, "below_conduction_band_eV": 0.74}], "formation_energy_with_fermi_level_at_valence_band_top_eV": {"+2": 1.63, "+1": 1.9, "0": 1.83, "-1": 3.11, "-2": 4.36}, "formation_energy_with_fermi_level_in_mid_gap_eV": 1.83, "growth_for_these_energies": {"favours_the_defect": "most", "chemical_potentials_from_elements_at_0_K_eV": {"Sn": -0.22}, "in_equilibrium_with": ["solid MgSnAs₂ from the Materials Project", "solid Mg₃As₂ from the Materials Project", "solid MgAs₄ from the Materials Project"]}, "opposite_growth": {"chemical_potentials_from_elements_at_0_K_eV": {"Sn": 0.0}, "in_equilibrium_with": ["elemental Sn"], "adds_to_formation_energy_eV": 0.22}, "capture_of_a_carrier": {"charge_before": 2, "captures": "electron", "zero_phonon_line_eV": 0.57, "relaxation_energy_eV": 0.49, "mean_phonon_energy_meV": 13, "huang_rhys_factor": 37.1, "classical_barrier_to_nonradiative_capture_eV": 0.0, "emission_peak_if_radiative_eV": null, "emission_width_at_300_K_eV": null}}, "ground_state": {"method": "r²SCAN+rVV10", "program": "our DFT code", "energy_above_hull_meV_per_atom": 0, "magnetic_order": "none"}, "notes_on_the_results": {"notes": ["Aligned by the mean electrostatic potential, HSE06's valence-band top lies 0.16 eV below r²SCAN+rVV10's, and its conduction-band bottom 0.15 eV above r²SCAN+rVV10's, whose gap is 0.53 eV with the supercell's settings. These values leave out spin–orbit coupling, which narrows the ground state's gap by 0.08 eV. Unless it is said below, a deep level stays put while those edges move, so its depth changes by that edge's shift.", "The level (+2/0) takes more than one electron at once (negative U), and there the charge +1 lies 0.17 eV higher. No negative state was found to be stable in the gap (though the crossing (0/−1) lies only 0.44 eV inside the conduction band).", "At a charge of 0, one As atom nearby moves 2.5 Å, into the empty site, and then has 3 As at 2.48 Å. At a charge of +2, one As atom nearby moves 2.4 Å, into the empty site, and then has 3 As at 2.48 Å.", "At a charge of +2 the defect can capture an electron from the conduction-band bottom, which frees 0.57 eV. The atoms then move, by 7.7 amu^½ Å in mass-weighted distance, and give 0.49 eV to phonons, so the emission peaks at 0.09 eV. By the forces that set off that motion, the phonons' mean energy is 13 meV, and so the Huang–Rhys factor is 37. That makes the band 0.19 eV wide at half its height in the cold, and 0.38 eV at 300 K. The two states' parabolas cross 0.00 eV up, which is the classical barrier to capture without light. Any error in HSE06's gap passes into these energies. This capture is at the level (+2/+1), 0.27 eV above the valence-band top and 0.57 eV below the conduction-band bottom. That isn't among the levels above, since the state at a charge of +1 misses being stable by 0.17 eV where it comes nearest. In that state, with one unpaired electron and 47% of the atoms' spin on one Sn and one As, one As atom nearby moves 2.5 Å, into the empty site, and then has 3 As at 2.48 Å. Stiff modes rule the phonons' mean energy, so the Huang–Rhys factor is a lower bound. By these energies so much of what the capture frees goes to phonons that it would hardly give light, so its peak and width are only for information. In our tests in GaN, this method's emission peaks were 0.15 to 0.9 eV too low.", "At a charge of −2 or above, the vacancy's holes can bond the anions around it in many ways. So further starting structures brought those anions together, or moved one towards the empty site. The most promising new structures, if any, were also relaxed in r²SCAN+rVV10, and count where it finds them clearly lower. A still lower one isn't ruled out. That near the valence-band top, and at so high a charge, (+2/0) may not lie in the gap at all, given the error of the correction for the cell's size.", "With the Fermi level at the valence-band top, the formation energy is 5.74 eV at a charge of −3 and 7.03 eV at −4. By these runs those charges are never stable, and in a larger cell the defect may not keep them.", "The level (+2/0) lies inside r²SCAN's own valence band, and would leave the gap if it moved with that edge to HSE06's. At a charge of 0 and +2 it has in effect become As on Sn's site beside a vacancy of As. No barrier to that change was calculated, so a plain vacancy may persist, with other levels. Only the nearest neighbours are listed, so longer bonds may be left out.", "The remaining notes are on the crystal's structure and ground state.", "At its size, the gap in r²SCAN+rVV10 is typically 20 to 40% too narrow, by our tests, and can be under half the real one."]}, "run_times": {"this_property": ["Our DFT code, r²SCAN single point, 2 runs (8 atoms): 11 s (4×4×4 k-mesh) and 19 s (200 k-points) on 4 vCPUs (AMD EPYC).", "Our DFT code, r²SCAN single point with band energies, 3 runs (8 atoms, 5×5×5 k-mesh): from 12 s (bands at 3 k-points) to 30 s (bands at 97 k-points) on 4 vCPUs (AMD EPYC), summing to 56 s.", "Our DFT code, HSE06 single point (8 atoms, 75 k-points): 43 s on 16 vCPUs (AMD EPYC).", "Our DFT code, r²SCAN DFPT Γ-point phonons, permittivity and Born charges with their ground state (8 atoms, 200 k-points, further k-points of its own for the field's response): 2.8 min on 16 vCPUs (AMD EPYC).", "pydefect, finite-size charge corrections, 42 runs: 2 to 4 s each on 4 vCPUs, summing to 89 s.", "Its runs, timed or not, include those on the perfect crystal, and any on an element, but not those behind its hull of competing phases."]}}